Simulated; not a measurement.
{"formula": "BiZrS2", "space_group": "C2/c", "property": "orbital make-up of the electronic states", "method": {"name": "r²SCAN, with Löwdin's projections of the states", "program": "our DFT code", "known_error": "In our tests on 61 crystals, our DFT code and VASP agreed within 0.05 eV on a centre and 1 point on a share nine times in ten, but another choice of orbitals often changes a share by 10 to 60% of itself, and typically moves a centre by 0.1 eV, or by 0.3 for an early metal's d and 0.7 for a metal's p."}, "notes": ["Our DFT code projects the states on free atoms' orbitals, made orthogonal by Löwdin's method, and our own script averages over energy, so counts and shares are approximate.", "A shell's centre is the mean energy of the middle 80% of its filled states, over all its element's atoms, and its marks are the means around their 10% and 90% points. Its count includes its share of the bonds, so a formally empty shell has one too.", "Energies are from the Fermi level, and states are counted down to −17 eV. A shell may have gaps between its marks, so its centre is a mean and needn't be a level. Weight in a distant band can pull a mark far out, and the centre too.", "Densities of states are of both spins, and are converged to about 5%, except beside narrow peaks and in dips. Those at the Fermi level are averaged over about 0.1 eV, so beside a steep edge they take in its tail.", "The rest of the states lies in shells that aren't named, such as most elements' outer s, or in no orbital, as between the atoms. Most metals' empty p shells aren't projected on, so their neighbours' counts and shares take in part of that weight.", "These states are calculated without spin–orbit coupling, which would split Bi 6p."], "structure": {"cell": {"a": 17.7, "b": 3.567, "c": 6.262, "beta": 96.44}, "sites": [["Bi", "4e", 0, 0.1624, 0.25], ["Zr", "4c", 0.25, 0.25, 0], ["S", "8f", 0.1628, 0.247, 0.3041]], "relaxed_in": "r²SCAN", "starting_structure": "a calculated one from the Alexandria database"}, "values": {"filled_shells": {"Bi 6s": {"electrons_per_atom": 1.9, "centre_eV": -10.99, "lower_mark_eV": -12.8, "upper_mark_eV": -6.8}, "Bi 6p": {"electrons_per_atom": 2.8, "centre_eV": -2.87, "lower_mark_eV": null, "upper_mark_eV": -0.5}, "Zr 4d": {"electrons_per_atom": 2.8, "centre_eV": null, "lower_mark_eV": null, "upper_mark_eV": -0.3}, "S 3p": {"electrons_per_atom": 4.6, "centre_eV": -4.1, "lower_mark_eV": -5.6, "upper_mark_eV": -2.6}}, "states_at_the_fermi_level_per_eV_per_atom": 0.47, "mean_states_per_eV_per_atom_in_ranges_from_the_fermi_level": {"−1.5 to 0 eV": 0.27, "−0.3 to 0 eV": 0.48, "0 to 0.3 eV": 0.48, "0 to 1.5 eV": 0.53}, "shares_at_the_fermi_level_percent": {"Zr 4d": 49, "Bi 6p": 32, "S 3p": 12, "Bi 6s": 1, "the rest": 6}, "states_at_the_fermi_level_per_eV_per_atom_of_its_element": {"Bi 6s": 0.026, "Bi 6p": 0.6, "Zr 4d": 0.91, "S 3p": 0.11}}, "ground_state": {"method": "r²SCAN", "program": "our DFT code", "energy_above_hull_meV_per_atom": 115, "magnetic_order": "none"}, "notes_on_the_results": {"notes": ["Part of Zr 4d lies far down, among the s bands, which pull its lower mark down to −10.4 eV, and can pull its centre too, which comes out at −3.94 eV, so neither is given as a value.", "Part of Bi 6p lies far down, among the s bands, which pull its lower mark down to −7.8 eV, so that isn't given as a value.", "Within 1.5 eV of the Fermi level the density of states, per eV and atom and averaged over about 0.1 eV, is highest (0.70) at the upper end of that range. Within 1.5 eV of the Fermi level it is lowest (0.13) at −1.05 eV."]}, "run_times": {"this_property": ["Our DFT code, r²SCAN single point with density of states (8 atoms, 600 k-points, 3,971-point k-mesh for the density of states): 87 s on 16 vCPUs (Intel Xeon)."]}}